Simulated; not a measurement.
{"formula": "Ba2CaAlGe2", "space_group": "Ibam", "property": "electric field gradients and quadrupole couplings", "method": {"name": "r²SCAN", "program": "dft", "known_error": "In our tests on 74 crystals, none a known magnet or with a U, 83 quadrupole couplings lay typically 10% from the measured ones, but small ones can be far off, and in four salts with nearly degenerate d orbitals Fe's Mössbauer splittings were mostly 1.6 to 3 times too large."}, "notes": ["The gradients are for atoms at rest. Vzz is the tensor's principal value of largest size. A coupling is the size of eQVzz/h, for the isotope's tabulated quadrupole moment Q (Stone, IAEA, INDC(NDS)-0833, 2021).", "The gradients are those of the magnetic state, whose order, uneven filling of the orbitals or slight distortion can give a site a gradient or an asymmetry that the structure's symmetry forbids. Where it makes a site's atoms differ, the largest is given. An NQR line leaves out the hyperfine field of that order, which would split it."], "caution": "Some of these results are doubtful; see the notes after them.", "structure": {"cell": {"a": 7.064, "b": 15.051, "c": 6.871}, "sites": [["Ba", "8j", 0.2168, 0.3228, 0], ["Ca", "4a", 0, 0, 0.25], ["Al", "4b", 0.5, 0, 0.25], ["Ge", "8j", 0.2152, 0.5918, 0]], "relaxed_in": "r²SCAN", "starting_structure": "a calculated one from the Alexandria database"}, "values": {"sites": {"Ba": {"Vzz_1e21_V_per_m2": -8.42, "asymmetry": 0.76, "isotope": "137Ba", "quadrupole_coupling_size_MHz": 48.1, "highest_NQR_line_MHz": 26.3}, "Ca": {"Vzz_1e21_V_per_m2": 3.07, "asymmetry": 0.01, "isotope": "43Ca", "quadrupole_coupling_size_MHz": 3.03, "highest_NQR_line_MHz": 0.648}, "Al": {"Vzz_1e21_V_per_m2": 0.53, "asymmetry": 0.62, "Vzz_axis": "along c", "isotope": "27Al", "quadrupole_coupling_size_MHz": 1.89, "highest_NQR_line_MHz": 0.532}, "Ge": {"Vzz_1e21_V_per_m2": -8.85, "asymmetry": 0.37, "isotope": "73Ge", "quadrupole_coupling_size_MHz": 42.0, "highest_NQR_line_MHz": 6.92}}}, "ground_state": {"method": "r²SCAN", "program": "dft", "energy_above_hull_meV_per_atom": 69, "magnetic_order": "ferromagnetic", "kind_of_order_is_decided_in_this_method": false}, "notes_on_the_results": {"notes": ["By Löwdin's projections, Al's p orbital along the axis of Vzz holds 0.59 electrons, and the two across it 0.66 each on average. These counts move charge from anions to cations, so they compare only between sites with like neighbours, and to about 0.03 electron. In our tests an imbalance of under 0.2 electron followed the gradient poorly.", "At Ba, Ca and Ge, a coarser mesh of k-points may change the gradient by up to a quarter, or by 0.04 × 10²¹ V/m² where it is small.", "The remaining notes are on the crystal's structure and ground state.", "The magnetic order is undecided, since a rougher run with opposed spins, which are slight within the atomic spheres, ended near or below parallel spins and wasn't followed up. DFT often gives a metal weak moments that the real one lacks, so this one's may not be real."]}, "run_times": {"this_property": ["r²SCAN single point with electric field gradients, 2 runs (12 atoms, spin-polarised): 23 s (245 k-points) and 63 s (600 k-points) on 16 vCPUs (AMD EPYC).", "r²SCAN single point (12 atoms, 245 k-points, spin-polarised): 41 s on 16 vCPUs (AMD EPYC).", "Together these used 34 vCPU-minutes."]}}